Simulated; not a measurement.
{"formula": "CuH10C10P2O2I", "space_group": "C2", "property": "second-order optical susceptibility", "method": {"name": "r²SCAN perturbation theory to third order, for the electrons at low frequency with the ions held, on the structure from r²SCAN+rVV10", "program": "The DFT code, with our own scripts for the figures over directions", "known_error": "In our tests on 17 crystals with gaps over 1.5 eV in r²SCAN, a main entry was typically 15% from the one measured with infrared light and at worst 3 times it, in NaNO₂, and small entries were far rougher."}, "notes": ["The response has local fields but no excitons, and keeps r²SCAN's own gap, which is about 2.3 eV on its k-mesh, though a mesh can miss the band edges.", "d is half of χ⁽²⁾, in Voigt's notation with x along a, y along b and z normal to both. Symmetry, and Kleinman's at low frequency, gives the entries that aren't listed, and all change sign in the inverted crystal.", "A powder's d is Kurtz and Perry's root mean square over orientations, which ignores phase matching. The largest d is a size, without its sign.", "Miller's ratio is the powder's d over the cube of the mean linear susceptibility.", "The values leave out spin–orbit coupling.", "The remaining notes are on the crystal's structure and ground state.", "r²SCAN binds monovalent Cu in halides too weakly against divalent Cu and the metal, by 0.3 to 0.5 eV for each Cu atom in our tests against measurement. So it makes the real CuCl, CuBr and CuI unstable, and halides with less Cu too stable.", "r²SCAN+rVV10 puts Cu's and Ag's filled d levels too high, so such a compound's gap is typically 0.6 to 1.1 eV too narrow, and can close."], "structure": {"cell": {"a": 21.268, "b": 7.343, "c": 4.028, "beta": 91.37}, "sites": [["Cu", "2a", 0, 0.0002, 0], ["H", "4c", 0.0609, 0.4568, 0.1776], ["H", "4c", 0.12, 0.8647, 0.6324], ["H", "4c", 0.1587, 0.6186, 0.0729], ["H", "4c", 0.2458, 0.1655, 0.604], ["H", "4c", 0.2475, 0.4727, 0.809], ["C", "4c", 0.0986, 0.3865, 0.0533], ["C", "4c", 0.1538, 0.0985, 0.7557], ["C", "4c", 0.1542, 0.4774, 0.9945], ["C", "4c", 0.2045, 0.2165, 0.7267], ["C", "4c", 0.2049, 0.3948, 0.8417], ["P", "4c", 0.0849, 0.1631, 0.9502], ["O", "4c", 0.1604, 0.9279, 0.6308], ["I", "2b", 0, 0.7652, 0.5]], "relaxed_in": "r²SCAN+rVV10", "starting_structure": "a measured one from the Crystallography Open Database"}, "values": {"powder_d_pm_per_V": 3.66, "largest_d_with_pump_and_harmonic_polarised_alike_pm_per_V": 6.0, "light_polarised_for_that_d": "at θ = 67° from z and φ = 140° from x", "d_pm_per_V": {"d16": -4.22, "d23": -2.37, "d14": 1.51, "d22": -0.77}, "refractive_indices_for_light_polarised": {"at θ = 24° from z and φ = 0° from x": 1.717, "along b": 1.907, "at θ = 66° from z and φ = 180° from x": 1.997}, "miller_ratio_pm_per_V": 0.228}, "ground_state": {"method": "r²SCAN+rVV10", "program": "dft", "energy_above_hull_meV_per_atom": 258, "magnetic_order": "none"}, "notes_on_the_results": {"notes": ["The groups that contain hydrogen are held in one orientation here. In a real crystal such groups often turn or are disordered, which can average their share of the effect away. Copper's filled 3d levels lie too high in r²SCAN, which often makes the gap far too narrow, so the electrons' response may be several times too large."]}, "run_times": {"this_property": ["r²SCAN DFPT Raman tensors and χ⁽²⁾ with their ground state (26 atoms, 54 k-points, 396-point k-mesh for the density and further k-points of its own for the field's response): 3.6 min on 16 vCPUs (AMD EPYC)."]}}